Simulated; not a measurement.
{"material": "amorphous Ga₀.₉La₀.₁O₁.₅ on GaN", "family": "amorphous insulators on GaN and silicon carbide", "design": {"channel": "GaN", "host": "Ga", "guest": "La", "share": 0.1, "nitrogen": 0}, "what": "one cell of amorphous Ga₀.₉La₀.₁O₁.₅", "formula": "Ga43La5O72", "method": "Quenched from the melt with the learned potential PET-MAD, which also gave the vibrations, and relaxed with its cell in r²SCAN (our DFT code). The gap with vibrations is from one snapshot, so its difference from the gap at rest is noisy. A gap is at Γ. It passes over one filled level for every 20 anions, and up to as many empty ones that are spread over fewer than ten atoms. The optical permittivity is from r²SCAN in VASP.", "check_against_measurements": {"summary": "Barriers for holes were compared with 18 photoemission values from three groups, mostly of simple oxides on GaN. A change of insulator within one group's values was 0.63 eV off, against 1.03 eV for predicting no change, but among the metal oxides alone it was hardly better than predicting no change. Barriers for electrons failed the same check (1.6 eV off, no better than no change), and oxynitrides, the interface's own dipole and the other properties are unchecked.", "properties": {"barrier for holes": {"bar": "missed, with an error in a change of 0.63 eV, where 0.5 was allowed and predicting no change gives 1.03", "least_change_taken_as_resolved": "0.65 eV"}}, "failed": {"barrier for electrons": "an error in a change of 1.63 eV, against a bar of 0.50 and 1.60 for predicting no change"}}, "known_limit": "Against 12 measured cases on GaN and SiC, ten of this method's conduction edges were within about 0.8 eV, as often high as low. MgO's was about 3 eV too low, and that of an oxide of Al and Ti 1.5 eV too high. So a change in the barrier for electrons between insulators was no better than predicting none.", "caveats": ["By our own rule, a cell is partly crystallised if its cations' strongest Bragg peak is over half a perfect crystal's. Glassy ones have 0.15 to 0.4 of it, and some lie between.", "The hybrid's gaps of these glasses can miss those of real films by about 2 eV either way. Silica's is 9.9 eV against a measured 8.9 (Afanas'ev and Stesmans, 2000), and MgO's barriers on GaN are 2.3 eV for holes and 0.1 for electrons, against a measured 1.2 and 2.8 (Supardan and colleagues, 2019)."], "quench_ps": 13.8, "partly_crystallised": false, "density_g_cm3": 4.827, "optical_permittivity_zz": 3.284, "gap_ev": {"r2scan": 2.931, "hse06": 4.077, "dielectric_dependent_pbe0": 5.359, "dielectric_dependent_pbe0_with_vibrations": 5.068}, "cations": {"Ga": {"anions_around": 4.372, "median_bond_angstrom": 1.873}, "La": {"anions_around": 6.8, "median_bond_angstrom": 2.516}}, "largest_force_left_ev_angstrom": 0.026, "structure_from_learned_potential": {"lattice_angstrom": [[11.881, 0.0, 0.0], [0.0, 11.881, 0.0], [0.0, 0.0, 11.881]], "sites_fractional": [["O", 0.5324, 0.6135, 0.482], ["O", 0.9609, 0.1757, 0.5864], ["O", 0.6072, 0.7996, 0.7946], ["O", 0.8175, 0.9979, 0.7491], ["O", 0.698, 0.2504, 0.5994], ["Ga", 0.1613, 0.0795, 0.2936], ["Ga", 0.7555, 0.9282, 0.3865], ["O", 0.2551, 0.0989, 0.8401], ["O", 0.6194, 0.0217, 0.8821], ["La", 0.2552, 0.3219, 0.9232], ["O", 0.2158, 0.9784, 0.4033], ["O", 0.5801, 0.748, 0.1256], ["Ga", 0.1, 0.6821, 0.5171], ["O", 0.3458, 0.1686, 0.0437], ["Ga", 0.1628, 0.4243, 0.1883], ["O", 0.1432, 0.3463, 0.763], ["Ga", 0.6184, 0.5395, 0.5868], ["O", 0.9409, 0.5672, 0.0941], ["O", 0.8392, 0.6459, 0.7061], ["Ga", 0.1343, 0.9662, 0.5473], ["Ga", 0.8957, 0.5187, 0.6141], ["La", 0.7744, 0.6735, 0.121], ["Ga", 0.8209, 0.653, 0.4211], ["Ga", 0.9165, 0.6477, 0.8417], ["Ga", 0.9814, 0.1833, 0.9618], ["O", 0.9991, 0.9616, 0.4686], ["O", 0.1785, 0.5898, 0.2036], ["O", 0.5018, 0.2425, 0.2037], ["Ga", 0.6746, 0.1063, 0.5464], ["O", 0.4275, 0.2092, 0.6699], ["La", 0.5406, 0.0993, 0.0575], ["O", 0.7082, 0.634, 0.3141], ["O", 0.0966, 0.7609, 0.3732], ["Ga", 0.3134, 0.6476, 0.2637], ["O", 0.7823, 0.6635, 0.9195], ["Ga", 0.1624, 0.9757, 0.8057], ["La", 0.4349, 0.0228, 0.3923], ["O", 0.9585, 0.6182, 0.5016], ["O", 0.4665, 0.9881, 0.1982], ["O", 0.1456, 0.7674, 0.068], ["Ga", 0.5791, 0.8813, 0.2008], ["Ga", 0.225, 0.0639, 0.0149], ["Ga", 0.1657, 0.4602, 0.6552], ["Ga", 0.5813, 0.5561, 0.3397], ["O", 0.6769, 0.4047, 0.8631], ["Ga", 0.3501, 0.2361, 0.189], ["O", 0.2975, 0.3732, 0.1506], ["O", 0.8668, 0.0778, 0.0053], ["O", 0.611, 0.9052, 0.3509], ["O", 0.2772, 0.6505, 0.427], ["Ga", 0.035, 0.8408, 0.9873], ["O", 0.3884, 0.8392, 0.487], ["Ga", 0.5453, 0.488, 0.8543], ["Ga", 0.9979, 0.3044, 0.6943], ["Ga", 0.1608, 0.7029, 0.7855], ["O", 0.3119, 0.8061, 0.2616], ["O", 0.0268, 0.7579, 0.8526], ["O", 0.6861, 0.9685, 0.1209], ["O", 0.3288, 0.9249, 0.0035], ["O", 0.276, 0.0114, 0.6132], ["Ga", 0.9461, 0.1083, 0.4425], ["Ga", 0.5935, 0.9446, 0.7464], ["O", 0.1342, 0.617, 0.6595], ["Ga", 0.8396, 0.9658, 0.1194], ["O", 0.064, 0.982, 0.6892], ["O", 0.1795, 0.9998, 0.1589], ["O", 0.8291, 0.808, 0.4516], ["O", 0.306, 0.4477, 0.6005], ["O", 0.6176, 0.5012, 0.1377], ["O", 0.565, 0.165, 0.4451], ["Ga", 0.398, 0.6769, 0.5252], ["O", 0.4247, 0.3984, 0.8225], ["O", 0.5404, 0.4035, 0.5873], ["O", 0.8712, 0.9358, 0.2709], ["Ga", 0.7043, 0.6841, 0.7861], ["Ga", 0.3593, 0.0883, 0.723], ["O", 0.9981, 0.5219, 0.8512], ["O", 0.5159, 0.6025, 0.9483], ["Ga", 0.5956, 0.3095, 0.4782], ["O", 0.9146, 0.689, 0.2833], ["O", 0.7908, 0.0689, 0.448], ["O", 0.6038, 0.5753, 0.7336], ["O", 0.2511, 0.6302, 0.886], ["O", 0.6824, 0.2669, 0.0914], ["Ga", 0.2089, 0.6218, 0.0363], ["Ga", 0.9896, 0.4643, 0.9901], ["O", 0.4506, 0.5763, 0.2602], ["Ga", 0.9625, 0.8385, 0.3633], ["Ga", 0.756, 0.3183, 0.9708], ["Ga", 0.2601, 0.8646, 0.1281], ["Ga", 0.5009, 0.6096, 0.1062], ["O", 0.2945, 0.1603, 0.3068], ["O", 0.4336, 0.9492, 0.7497], ["O", 0.751, 0.2121, 0.854], ["Ga", 0.9403, 0.0712, 0.7016], ["Ga", 0.3334, 0.8614, 0.6428], ["O", 0.7594, 0.5352, 0.5234], ["O", 0.0281, 0.4231, 0.5908], ["Ga", 0.7309, 0.3132, 0.7375], ["O", 0.8986, 0.8388, 0.0553], ["O", 0.1232, 0.1969, 0.015], ["O", 0.1433, 0.4656, 0.0281], ["O", 0.3857, 0.7147, 0.6741], ["O", 0.9794, 0.1845, 0.805], ["Ga", 0.0149, 0.5836, 0.2359], ["Ga", 0.2445, 0.8214, 0.4045], ["O", 0.6117, 0.9828, 0.6007], ["O", 0.0309, 0.1506, 0.3247], ["O", 0.1796, 0.8143, 0.5634], ["Ga", 0.6028, 0.3571, 0.1924], ["O", 0.2376, 0.8414, 0.7824], ["O", 0.0924, 0.9786, 0.9435], ["Ga", 0.4083, 0.3604, 0.6695], ["Ga", 0.7687, 0.0601, 0.8787], ["La", 0.4145, 0.7697, 0.8847], ["O", 0.3507, 0.6658, 0.091], ["O", 0.0387, 0.435, 0.2713], ["O", 0.6144, 0.3988, 0.3509], ["O", 0.9113, 0.3278, 0.9946], ["O", 0.8593, 0.3884, 0.7066]]}, "structure_after_r2scan": {"lattice_angstrom": [[11.905, -0.149, 0.155], [-0.149, 11.908, 0.013], [0.155, 0.013, 11.758]], "sites_fractional": [["O", 0.5153, 0.603, 0.4904], ["O", 0.9651, 0.175, 0.5856], ["O", 0.6096, 0.8026, 0.7914], ["O", 0.8114, 1.0, 0.7489], ["O", 0.7039, 0.2551, 0.5954], ["Ga", 0.1656, 0.0788, 0.2955], ["Ga", 0.7584, 0.9256, 0.3889], ["O", 0.2602, 0.1003, 0.8434], ["O", 0.6149, 0.025, 0.8827], ["La", 0.2556, 0.3164, 0.9261], ["O", 0.2163, 0.983, 0.4077], ["O", 0.5779, 0.7484, 0.1294], ["Ga", 0.1059, 0.6785, 0.5083], ["O", 0.3472, 0.1665, 0.0451], ["Ga", 0.1523, 0.4182, 0.1853], ["O", 0.151, 0.3455, 0.7583], ["Ga", 0.6182, 0.5435, 0.586], ["O", 0.9381, 0.5697, 0.0868], ["O", 0.8409, 0.6458, 0.7047], ["Ga", 0.1308, 0.9631, 0.5505], ["Ga", 0.8993, 0.5187, 0.6125], ["La", 0.7711, 0.6756, 0.1226], ["Ga", 0.8205, 0.6524, 0.4211], ["Ga", 0.9152, 0.6477, 0.8413], ["Ga", 0.9826, 0.1847, 0.9614], ["O", 0.9994, 0.9633, 0.4684], ["O", 0.1721, 0.5822, 0.2086], ["O", 0.4987, 0.2524, 0.2001], ["Ga", 0.6812, 0.1117, 0.5392], ["O", 0.414, 0.2119, 0.6534], ["La", 0.543, 0.1024, 0.0621], ["O", 0.6994, 0.6433, 0.3216], ["O", 0.0996, 0.7676, 0.3689], ["Ga", 0.3061, 0.6434, 0.2678], ["O", 0.7793, 0.6646, 0.9192], ["Ga", 0.1668, 0.9768, 0.7983], ["La", 0.4374, 0.0312, 0.3966], ["O", 0.9621, 0.6163, 0.4988], ["O", 0.4683, 0.9877, 0.2017], ["O", 0.1444, 0.7642, 0.0718], ["Ga", 0.5796, 0.8821, 0.2044], ["Ga", 0.2276, 0.0586, 0.0135], ["Ga", 0.1661, 0.466, 0.6606], ["Ga", 0.5713, 0.5622, 0.3442], ["O", 0.6781, 0.405, 0.8621], ["Ga", 0.3484, 0.2395, 0.1888], ["O", 0.2872, 0.3694, 0.1469], ["O", 0.8673, 0.0782, 0.0039], ["O", 0.6144, 0.9091, 0.3532], ["O", 0.2648, 0.6425, 0.4367], ["Ga", 0.0385, 0.8381, 0.9888], ["O", 0.387, 0.8593, 0.4846], ["Ga", 0.5485, 0.4881, 0.8568], ["Ga", 0.0021, 0.3028, 0.6883], ["Ga", 0.1616, 0.7045, 0.7849], ["O", 0.3119, 0.8005, 0.2637], ["O", 0.0278, 0.7563, 0.8535], ["O", 0.6884, 0.9677, 0.1188], ["O", 0.3322, 0.9208, 0.0039], ["O", 0.2654, 0.0086, 0.6282], ["Ga", 0.9512, 0.1091, 0.4402], ["Ga", 0.5973, 0.9476, 0.7439], ["O", 0.1394, 0.6185, 0.6572], ["Ga", 0.8414, 0.9646, 0.1183], ["O", 0.0564, 0.976, 0.6937], ["O", 0.1834, 0.9959, 0.1615], ["O", 0.8313, 0.8068, 0.4536], ["O", 0.3177, 0.4686, 0.6085], ["O", 0.6162, 0.5075, 0.1356], ["O", 0.577, 0.1709, 0.4377], ["Ga", 0.3686, 0.6157, 0.553], ["O", 0.4284, 0.3937, 0.824], ["O", 0.5462, 0.4019, 0.5924], ["O", 0.8742, 0.9315, 0.2693], ["Ga", 0.7055, 0.6885, 0.7851], ["Ga", 0.3633, 0.0865, 0.7219], ["O", 0.9977, 0.5236, 0.843], ["O", 0.5109, 0.6014, 0.9488], ["Ga", 0.6042, 0.3144, 0.4775], ["O", 0.9128, 0.6829, 0.2835], ["O", 0.7973, 0.0694, 0.4435], ["O", 0.6038, 0.5785, 0.7345], ["O", 0.2488, 0.6316, 0.8854], ["O", 0.6866, 0.2728, 0.0946], ["Ga", 0.2067, 0.6204, 0.0376], ["Ga", 0.9901, 0.4662, 0.984], ["O", 0.4426, 0.5733, 0.2634], ["Ga", 0.966, 0.8401, 0.3639], ["Ga", 0.759, 0.3206, 0.9688], ["Ga", 0.2611, 0.8613, 0.1312], ["Ga", 0.4971, 0.6108, 0.1079], ["O", 0.2969, 0.1633, 0.3105], ["O", 0.4367, 0.9492, 0.7432], ["O", 0.7519, 0.2135, 0.853], ["Ga", 0.9398, 0.07, 0.7029], ["Ga", 0.3359, 0.857, 0.6368], ["O", 0.7601, 0.5349, 0.5235], ["O", 0.0372, 0.4233, 0.5862], ["Ga", 0.7337, 0.3147, 0.7358], ["O", 0.8991, 0.838, 0.0541], ["O", 0.1222, 0.1939, 0.0172], ["O", 0.1406, 0.4645, 0.0246], ["O", 0.3775, 0.7096, 0.6747], ["O", 0.9821, 0.1854, 0.8032], ["Ga", 0.0065, 0.5762, 0.2314], ["Ga", 0.2508, 0.8278, 0.4084], ["O", 0.6142, 0.9905, 0.5977], ["O", 0.0375, 0.153, 0.3209], ["O", 0.177, 0.8136, 0.5634], ["Ga", 0.6053, 0.3638, 0.1929], ["O", 0.2401, 0.8415, 0.7831], ["O", 0.0991, 0.9752, 0.9428], ["Ga", 0.4125, 0.3616, 0.6707], ["Ga", 0.7656, 0.0619, 0.8815], ["La", 0.4127, 0.77, 0.8832], ["O", 0.347, 0.6627, 0.0933], ["O", 0.0215, 0.4259, 0.2604], ["O", 0.613, 0.4067, 0.3507], ["O", 0.9138, 0.3283, 0.9901], ["O", 0.8652, 0.3878, 0.703]]}, "run_times": ["r²SCAN and HSE06 on the channel's crystal in our DFT code (4 atoms): 11 s on 16 vCPUs (Intel Xeon).", "melt, quench and vibrations of the glass with PET-MAD, 6 runs (120 atoms): 1,755 to 3,401 s each on 4 vCPUs (AMD EPYC, Intel Xeon).", "r²SCAN relaxation of the glass in our DFT code, 6 runs (120 atoms): 153 to 1,069 s each on 16 vCPUs (AMD EPYC, Intel Xeon).", "levels of the glass in our DFT code, once with HSE06 and twice with dielectric-dependent PBE0, 6 runs (120 atoms): 466 to 1,657 s each on 16 vCPUs (AMD EPYC, Intel Xeon).", "melt and quench of the insulator on the channel with PET-MAD, 10 runs (302 atoms): 784 to 2,167 s each on 16 vCPUs (AMD EPYC, Intel Xeon).", "r²SCAN relaxation of the stack in our DFT code, 10 runs (392 atoms): 313 to 996 s each on 16 vCPUs (AMD EPYC, Intel Xeon)."]}